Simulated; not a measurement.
{"formula": "CeRh2", "space_group": "Fd-3m", "property": "magnetic ordering temperature, exchange couplings and magnons", "method": {"name": "r²SCAN linear response, with a classical Monte Carlo", "program": "The DFT code and UppASD 6.0.2"}, "notes": ["The spins are turned slightly, with all the electrons free to relax, and the energy is mapped on E = −Σ J e·e over pairs of unit vectors, so a positive J favours parallel spins.", "The response is on a k-mesh of 729 points, with 72 empty bands and a smearing of 0.1 eV.", "The Curie–Weiss temperature is much rougher than an ordering temperature, and can have the wrong sign where couplings compete.", "The remaining notes are on the crystal's structure and ground state.", "A real form can lie above another if it is made at high pressure or temperature. DFT can also misrank two forms, as r²SCAN puts rutile above anatase, and hcp Co above bcc.", "r²SCAN leaves the 4f electron of trivalent Ce at the Fermi level, which can make an insulator a metal. A partly filled 4f shell has several states in r²SCAN, and a calculation can end in one that is up to 0.1 eV per atom above the lowest.", "r²SCAN can give a metal moments that are too large, or that the real one lacks, and can choose the wrong order."], "caution": "Some of these results are doubtful; see the notes after them.", "values": {"curie_temperature_K": null}, "structure": {"origin_choice": 2, "cell": {"a": 7.559}, "sites": [["Ce", "8a", 0.125, 0.125, 0.125], ["Rh", "16d", 0.5, 0.5, 0.5]], "relaxed_in": "r²SCAN", "starting_structure": "a calculated one from the Materials Project"}, "measured": ["Measurements find no magnetic order (quoted by Higuchi et al., Journal of the Physical Society of Japan, 1994)."], "ground_state": {"method": "r²SCAN", "program": "dft", "energy_above_hull_meV_per_atom": 19, "magnetic_order": "ferromagnetic"}, "notes_on_the_results": {"notes": ["Because of the f moments of Ce, none of the figures below is given as a value.", "In this calculation it is a metal. Its spins are Ce 0.73 μB, with what they induce around them. Spin–orbit coupling is left out, and the functional describes the f moments of Ce badly, so what follows may be far from the truth.", "The chief couplings in meV, each with the first atom's number of such neighbours: Ce–Ce +9.2 (4 at 3.27 Å), −0.28 (12 at 5.35 Å), +0.15 (12 at 6.27 Å).", "All of one atom's couplings add up to: Ce +36.3 meV. The model fades them out between 7 and 14 Å, and each sum is of the faded ones, though the chief couplings are given whole.", "In the model this order is stable against every small turn, so no spiral, canting or other order lies lower.", "In a classical Monte Carlo (UppASD) it orders at 94 K, against 140 K in mean field. Moments this small change their size as they turn, which the model leaves out, so the temperatures may be wrong by a factor of two or more. The Curie–Weiss temperature is +140 K.", "Magnons, by UppASD's linear spin-wave theory without anisotropy: their band is 212 meV wide, and the stiffness D of ħω = Dq² is 185 meV Å². That is an exchange stiffness A of 1.00 pJ/m. The higher magnons would be broadened by the electrons' spin flips.", "The remaining notes are on the crystal's structure and ground state.", "The crystal lies 19 meV per atom above another structure of this formula, one from our own calculations in space group I4/mmm."]}, "run_times": {"this_property": ["r²SCAN single point (6 atoms, 5×5×5 k-mesh, spin-polarised, light settings): 31 s on 4 vCPUs (AMD EPYC).", "r²SCAN single point with exchange couplings (6 atoms, 9×9×9 k-mesh, spin-polarised): 2.4 min on 16 vCPUs (AMD EPYC).", "UppASD, classical Heisenberg Monte Carlo temperature scan with the model's ground state and spin waves (2 spins and 190 couplings per cell, supercells of some thousands of spins): 20 s on 16 vCPUs (Intel Xeon).", "Together these used 46 vCPU-minutes."]}}